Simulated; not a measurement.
{"series": "Mg in place of W at the grain boundaries of WSi2 (C11b)", "what_changes": "the boundary", "about": "These values are gathered from the members' own records, and the series may have further members that aren't given here. A pair of members is compared in the methods that have both. The methods disagree on it if two put it in opposite orders, each by more than any stated margin, and it's otherwise too close to tell if one is within that margin. Signs are counted likewise. A percentage is null where the mean size is within the margin. Agreement between methods doesn't show that they're right.", "quantities": [{"quantity": "segregation energy, in eV: the guest's lowest form at the boundary less its lowest in the bulk, so negative where it's bound", "methods_and_checks": ["r²SCAN relaxations, from a learned potential's search, with the other methods as single points on those structures, scaled to their own lattices. They're at 0 K, with one guest in a small periodic cell. A guest is kept to its named sort of site, in the bulk too, though it may prefer another. In our tests on 6 cases in conducting compounds, twice the area moved the lowest segregation energy by 0.03 eV on average (3% of the mean size, and at most 0.05 eV), and the change in the work of separation by 0.02 eV on average (2% of the mean size, and at most 0.03 eV). Harder searches on other potentials found a form over 0.05 eV lower, in the bulk or at the boundary, in 1 of 20 random cases, and on the faces in 1 of 20. The wider cells were of NiAl, RuAl and TiN, the searches were in those, ZrN and TaN, and neither had a silicide or an antisite. The perfect crystal's energy, from which a segregation energy counts, is corrected to a cell of 432 sites, by a method's own change there, or else by that of r²SCAN (or RPBE, for RPBE+D4). In MoSi2 and WSi2 a defect's energy can converge slowly with the cell's size. So a weak binding's sign may differ at a lower coverage. Too few measurements could be compared to pass or fail our segregation energies in conducting compounds. Against the only one, a loosely measured free energy in NiAl, r²SCAN bound the guest too strongly, by 438% of the measured size."], "members": [{"member": "(211) twin boundary", "r²SCAN": -1.13, "PBEsol": -1.04, "RPBE": -1.01}, {"member": "(112)[1-10] symmetric tilt boundary", "r²SCAN": -1.27, "PBEsol": -1.2, "RPBE": -1.18}, {"member": "(114)[1-10] symmetric tilt boundary", "r²SCAN": -1.41, "PBEsol": -1.3, "RPBE": -1.24}], "agreement": {"margin": 0.05, "all methods": {"on_each_member's_sign": {"agree": 3, "disagree": 0}, "on_each_pair's_order": {"agree": 3, "disagree": 0}}, "PBEsol against r²SCAN": {"on_each_member's_sign": {"agree": 3, "disagree": 0}, "on_each_pair's_order": {"agree": 3, "disagree": 0}, "mean_difference": 0.09, "mean_absolute_difference_as_percent_of_the_mean_size": 7.1, "mean_absolute_difference_in_changes_between_members_as_percent_of_their_mean_size": 14.3}, "RPBE against r²SCAN": {"on_each_member's_sign": {"agree": 3, "disagree": 0}, "on_each_pair's_order": {"agree": 3, "disagree": 0}, "mean_difference": 0.127, "mean_absolute_difference_as_percent_of_the_mean_size": 10.0, "mean_absolute_difference_in_changes_between_members_as_percent_of_their_mean_size": 28.6}}}, {"quantity": "change in the ideal work of separation, in eV for each guest, when the boundary is parted into two free faces, with the guest in its lowest form on or just under either face", "methods_and_checks": ["r²SCAN relaxations, from a learned potential's search, with the other methods as single points on those structures, scaled to their own lattices. They're at 0 K, with one guest in a small periodic cell. A guest is kept to its named sort of site, in the bulk too, though it may prefer another. In our tests on 6 cases in conducting compounds, twice the area moved the lowest segregation energy by 0.03 eV on average (3% of the mean size, and at most 0.05 eV), and the change in the work of separation by 0.02 eV on average (2% of the mean size, and at most 0.03 eV). Harder searches on other potentials found a form over 0.05 eV lower, in the bulk or at the boundary, in 1 of 20 random cases, and on the faces in 1 of 20. The wider cells were of NiAl, RuAl and TiN, the searches were in those, ZrN and TaN, and neither had a silicide or an antisite. Too few measurements could be compared to pass or fail our changes to cohesion in conducting compounds. r²SCAN had the right sign for 0 of 2 guests that mechanical tests find to strengthen NiAl's boundaries, or for 2 of 2 with the guest left where the cut finds it. No other compound was checked."], "members": [{"member": "(211) twin boundary", "r²SCAN": -2.04, "PBEsol": -2.12, "RPBE": -1.88}, {"member": "(112)[1-10] symmetric tilt boundary", "r²SCAN": -1.57, "PBEsol": -1.61, "RPBE": -1.37}, {"member": "(114)[1-10] symmetric tilt boundary", "r²SCAN": -1.98, "PBEsol": -1.96, "RPBE": -1.79}], "agreement": {"margin": 0.05, "all methods": {"on_each_member's_sign": {"agree": 3, "disagree": 0}, "on_each_pair's_order": {"agree": 3, "disagree": 0}}, "PBEsol against r²SCAN": {"on_each_member's_sign": {"agree": 3, "disagree": 0}, "on_each_pair's_order": {"agree": 3, "disagree": 0}, "mean_difference": -0.0333, "mean_absolute_difference_as_percent_of_the_mean_size": 2.5, "mean_absolute_difference_in_changes_between_members_as_percent_of_their_mean_size": 21.3}, "RPBE against r²SCAN": {"on_each_member's_sign": {"agree": 3, "disagree": 0}, "on_each_pair's_order": {"agree": 3, "disagree": 0}, "mean_difference": 0.183, "mean_absolute_difference_as_percent_of_the_mean_size": 9.8, "mean_absolute_difference_in_changes_between_members_as_percent_of_their_mean_size": 8.5}}}]}